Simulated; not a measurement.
{"formula": "C10H13Cl3N4Ni", "space_group": "Cc", "property": "magnetic ground state among collinear orders", "method": {"name": "r²SCAN+rVV10", "program": "dft", "known_error": "On insulators without a U in our tests, it told rightly whether a magnet has a net moment or is an antiferromagnet in 124 of 135, missed measured ordered moments by 0.4 μB on average, and gave an order to 9 of 22 that really have none. Its competing phases and elements may have used any of our builds. Put on one zero, their energies agreed within 0.13 meV per atom in nine of ten, but about one magnetic run in fifty ended in another state."}, "notes": ["The moments are spins alone, and a site's is that within a sphere whose radius is about 0.4 of its atom's shortest bond.", "A label such as N1 counts that element's sites, in the structure's order.", "This is the lowest state found from seven collinear starts.", "Without a U, the gap in r²SCAN+rVV10 of a compound with moments on an open d shell can be several times too narrow."], "caution": "Some of these results are doubtful; see the notes after them.", "structure": {"cell": {"a": 12.698, "b": 8.04, "c": 13.63, "beta": 105.13}, "sites": [["Ni", "4a", -0.0009, 0.1767, -0.0067], ["C", "4a", 0.006, 0.4557, 0.1204], ["C", "4a", 0.026, 0.442, 0.7039], ["C", "4a", 0.0496, 0.2171, 0.2196], ["C", "4a", 0.0606, 0.4851, 0.3001], ["C", "4a", 0.0718, 0.3156, 0.3083], ["C", "4a", 0.2407, 0.2189, 0.5939], ["C", "4a", 0.2483, 0.3881, 0.5862], ["C", "4a", 0.2692, 0.1403, 0.6893], ["C", "4a", 0.2845, 0.4847, 0.6747], ["C", "4a", 0.3049, 0.2361, 0.774], ["N", "4a", 0.0182, 0.2884, 0.1264], ["N", "4a", 0.058, 0.0504, 0.2267], ["N", "4a", 0.2949, 0.351, 0.1737], ["N", "4a", 0.3112, 0.4035, 0.7653], ["H", "4a", 0.0145, 0.3092, 0.6936], ["H", "4a", 0.0421, 0.0198, 0.6629], ["H", "4a", 0.0778, 0.4378, 0.8675], ["H", "4a", 0.0931, 0.0027, 0.7945], ["H", "4a", 0.0957, 0.2537, 0.3813], ["H", "4a", 0.2143, 0.1436, 0.5262], ["H", "4a", 0.2297, 0.4511, 0.5135], ["H", "4a", 0.2645, 0.007, 0.6966], ["H", "4a", 0.2714, 0.2902, 0.1063], ["H", "4a", 0.3179, 0.2857, 0.2398], ["H", "4a", 0.3299, 0.1882, 0.8507], ["H", "4a", 0.3402, 0.469, 0.8309], ["H", "4a", 0.4785, -0.006, 0.5441], ["Cl", "4a", 0.1647, 0.1614, 0.9633], ["Cl", "4a", 0.3537, 0.1911, 0.3941], ["Cl", "4a", 0.4532, 0.4073, -0.0002]], "relaxed_in": "r²SCAN+rVV10", "starting_structure": "a measured one from the Crystallography Open Database"}, "values": {"magnetic_order": "ferromagnetic", "kind_of_order_is_decided_in_this_method": false, "net_moment_μB_per_formula_unit": 2.0, "magnetisation_T": 0.069, "site_moments_μB": {"Ni": 1.54, "N1": 0.05, "Cl1": 0.05, "Cl2": 0.04, "Cl3": 0.07}}, "ground_state": {"method": "r²SCAN+rVV10", "program": "dft", "energy_above_hull_meV_per_atom": 180}, "notes_on_the_results": {"notes": ["The magnetic order is undecided, since the lowest states are too close to rank with confidence. One of them has opposed spins and no net moment, and the values are for another. The spins lie 7.4 Å or more apart and hardly couple, so they would be paramagnetic at all but the lowest temperatures."]}}